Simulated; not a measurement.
{"formula": "ZrTaGe2Sb2", "space_group": "P4mm", "property": "plasma frequency and Fermi velocity", "method": {"name": "r²SCAN", "program": "The DFT code and BoltzTraP2 26.3.1", "known_error": "In our tests on 28 metals, its plasma frequencies missed the measured ones by 13% in the median and were mostly too high, most of all in the magnets Fe and FeSn, at 1.7 and 2.6 times the measured."}, "notes": ["BoltzTraP2 interpolated the bands from 168 irreducible k-points. The sums over the Fermi surface are at 300 K, without spin–orbit coupling. The plasma frequency is Drude's, unscreened. All electrons are taken to have one mean free path λ, which isn't calculated. Correlations that make electrons heavier are left out."], "structure": {"cell": {"a": 3.773, "c": 8.454}, "sites": [["Zr", "1a", 0, 0, 0], ["Ta", "1b", 0.5, 0.5, 0.4945], ["Ge", "2c", 0.5, 0, 0.2556], ["Sb", "1a", 0, 0, 0.6313], ["Sb", "1b", 0.5, 0.5, 0.8529]], "relaxed_in": "r²SCAN", "starting_structure": "a calculated one from the Open Quantum Materials Database"}, "values": {"plasma_frequency_eV": 3.18, "rms_fermi_velocity_1e5_m_per_s": 5.25, "resistivity_times_mean_free_path_1e-16_ohm_m2": 28.6, "lowest_plasma_frequency_eV": 1.62, "highest_plasma_frequency_eV": 3.72, "resistivity_times_mean_free_path_along_best_axis_1e-16_ohm_m2": 21.6, "resistivity_times_mean_free_path_along_worst_axis_1e-16_ohm_m2": 80.3}, "ground_state": {"method": "r²SCAN", "program": "dft", "energy_above_hull_meV_per_atom": 15, "magnetic_order": "none"}, "notes_on_the_results": {"notes": ["The plasma frequency is 3.72 eV in the ab plane and 1.62 along c, with a root mean square of 3.18. On their own k-mesh, these sums have 0.28 states per eV and atom at the Fermi level.", "The resistivity times λ is 21.6 × 10⁻¹⁶ Ω m² in the ab plane and 80.3 along c, with a harmonic mean of 28.6."]}, "run_times": {"this_property": ["r²SCAN single point with band energies, 2 runs (6 atoms, 384 k-points): 16 s (bands at 72 k-points) and 18 s (bands at 168 k-points) on 4 vCPUs (AMD EPYC).", "r²SCAN single point with band energies (6 atoms, 384 k-points, bands at 320 k-points): 12 s on 16 vCPUs (AMD EPYC).", "BoltzTraP2, band interpolation and Boltzmann transport, 2 runs (6 atoms, 4 bands): 3 s (72 irreducible k-points) and 3 s (168 irreducible k-points) on 4 vCPUs (AMD EPYC).", "Together these used 5.9 vCPU-minutes."]}}